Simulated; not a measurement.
{"formula": "Ba8PdSn2", "space_group": "C2/m", "property": "relaxed structure and formation energy", "method": {"name": "r²SCAN", "program": "dft", "known_error": "On alloys and other crystals with few anions or none in our tests, it missed measured formation enthalpies by 0.05 eV per atom and volumes by 1.5% on average. Its competing phases and elements may have used any of our builds. Put on one zero, their energies agreed within 0.13 meV per atom in nine of ten, but about one magnetic run in fifty ended in another state."}, "notes": ["The values with spin–orbit coupling rest on a further run, with no atom moved and the spins started along c. All the others leave it out.", "The hull is built from a list of measured and predicted phases of these elements, in the same method. Most of those were relaxed by a learned potential and then loosely by DFT, which in a few left the potential's cell as it was.", "In our tests the cohesive energies of 22 transition metals missed by 0.4 eV per atom on average, and a compound carries its elements' errors in proportion.", "The states at the Fermi level are averaged over about 0.1 eV.", "A label such as Ba1 counts that element's sites, in the structure's order.", "The formation energy is relative to bcc Ba, fcc Pd (ferromagnetic in r²SCAN, unlike the real metal; the moments lower that metal by about 10 meV per Pd atom) and grey Sn.", "Our list of phases has no other structure of this formula, so none was compared.", "r²SCAN puts grey tin, the reference for Sn, about 0.1 eV per atom too far below white tin, the metal (against the real difference in Mehl et al., arXiv:2010.07168). So a metal's formation energy can be about 0.1 eV too high for each Sn atom, as our fit to measured intermetallics also finds, with a wide scatter. That changes its energy above the hull only where elemental Sn is a competing phase.", "r²SCAN can give a metal moments that are too large, or that the real one lacks, and can choose the wrong order."], "caution": "Some of these results are doubtful; see the notes after them.", "values": {"formation_energy_eV_per_atom": -0.473, "energy_above_hull_meV_per_atom": 76, "cohesive_energy_eV_per_atom": 2.92, "band_gap_eV": 0.0, "states_at_fermi_level_per_eV_per_atom": 0.65, "unenhanced_sommerfeld_coefficient_mJ_per_K2_per_mol_of_atoms": 1.53, "density_g_per_cm3": 4.91, "volume_Å3_per_atom": 44.32, "magnetic_order": "ferromagnetic", "kind_of_order_is_decided_in_this_method": true, "net_moment_μB_per_formula_unit": 0.83, "formation_energy_with_spin_orbit_eV_per_atom": -0.473, "band_gap_with_spin_orbit_eV": 0.0, "states_at_fermi_level_with_spin_orbit_per_eV_per_atom": 0.65, "dimensions_of_bonding": 3, "is_polar": false, "nearest_neighbours_Å": {"Ba–Pd": 3.42, "Ba–Sn": 3.54}, "neighbours": {"Ba1": "1 Pd at 3.53 Å, 2 Sn at 4.02 Å and 10 Ba at 4.06 to 4.58 Å", "Ba2": "1 Pd at 3.45 Å, 3 Sn (2 at 3.61 and 1 at 3.74 Å) and 7 Ba at 3.91 to 4.30 Å", "Ba3": "3 Sn (1 at 3.54 and 2 at 3.60 Å) and 8 Ba at 3.94 to 4.30 Å", "Ba4": "2 Pd at 3.42 Å, 1 Sn at 3.64 Å and 7 Ba (5 at 3.70 to 4.06 and 2 at 4.58 Å)", "Pd": "8 Ba (4 at 3.42, 2 at 3.45 and 2 at 3.53 Å) [cube]", "Sn": "9 Ba at 3.54 to 4.02 Å [1 more Ba at 4.55 Å]"}, "lowest_mixture_of_other_formulas": [{"formula": "Ba2Sn", "space_group": "Pnma", "share_of_atoms": 0.545, "formation_energy_eV_per_atom": -0.769, "structure_is_from": "the Materials Project"}, {"formula": "Ba4Pd", "space_group": "P2/m", "share_of_atoms": 0.455, "formation_energy_eV_per_atom": -0.285, "structure_is_from": "OQMD"}], "energy_above_that_mixture_meV_per_atom": 76}, "structure": {"cell": {"a": 21.775, "b": 5.743, "c": 8.02, "beta": 103.55}, "sites": [["Ba", "4i", 0.0907, 0, 0.4267], ["Ba", "4i", 0.154, 0, 0.9581], ["Ba", "4i", 0.2864, 0, 0.6969], ["Ba", "4i", 0.4681, 0, 0.1946], ["Pd", "2a", 0, 0, 0], ["Sn", "4i", 0.3105, 0, 0.2753]], "relaxed_in": "r²SCAN", "before_relaxation": {"source": "a calculated one from the Alexandria database", "space_group": "C2/m", "cell": {"a": 21.781, "b": 5.858, "c": 7.98, "beta": 105.04}, "sites": [["Ba", "4i", 0.0924, 0, 0.4206], ["Ba", "4i", 0.1537, 0, 0.9544], ["Ba", "4i", 0.2872, 0, 0.7012], ["Ba", "4i", 0.4683, 0, 0.1984], ["Pd", "2a", 0, 0, 0], ["Sn", "4i", 0.3109, 0, 0.2762]]}}, "notes_on_the_results": {"notes": ["DFT reaches this structure both by itself and after a learned potential has taken the relaxation's first steps. No distortion of lower symmetry was looked for, except any that an order of spins or orbitals brings, so the crystal may be unstable against one.", "In its magnetic order, a distortion shifts atoms by up to 0.02 Å, which is averaged out in the structure that is given."]}, "run_times": {"relaxation_and_ground_state": ["The learned potential PET-MAD, first guess at the structure, which DFT may not use (11 atoms): 15 s on 4 vCPUs (AMD EPYC).", "r²SCAN single point, 3 runs (11 atoms): from 27 s (72 k-points, light settings) to 2.3 min (24 k-points, spin-polarised) on 4 vCPUs (Intel Xeon), summing to 4.2 min.", "r²SCAN single point, 7 runs (spin-polarised, light settings): from 16 s (11 atoms, 72 k-points) to 87 s (22 atoms, 36 k-points) on 16 vCPUs, summing to 4.6 min.", "r²SCAN relaxation, 10 runs: from 9 s (11 atoms, 36 k-points, 4 steps) to 5.5 min (11 atoms, 100 k-points, spin-polarised, 13 steps) on 16 vCPUs, summing to 23 min.", "r²SCAN single point with band energies (11 atoms, 200 k-points, bands at 156 k-points, spin-polarised): 79 s on 16 vCPUs (AMD EPYC).", "r²SCAN single point with density of states (11 atoms, 48 k-points, 384-point k-mesh for the density of states, spin-polarised): 94 s on 16 vCPUs (Intel Xeon).", "r²SCAN+SOC single point with density of states (11 atoms, 48 k-points, 384-point k-mesh for the density of states): 7.7 min on 16 vCPUs (Intel Xeon).", "Together these used 11 vCPU-hours."]}}